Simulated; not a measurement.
{"formula": "Nb3Cl8", "space_group": "P-3m1", "property": "electric field gradients and quadrupole couplings", "method": {"name": "r²SCAN+rVV10", "program": "dft", "known_error": "In our tests on 74 crystals, none a known magnet or with a U, 83 quadrupole couplings lay typically 10% from the measured ones, but small ones can be far off, and in four salts with nearly degenerate d orbitals Fe's Mössbauer splittings were mostly 1.6 to 3 times too large."}, "notes": ["The gradients are for atoms at rest. Vzz is the tensor's principal value of largest size. A coupling is the size of eQVzz/h, for the isotope's tabulated quadrupole moment Q (Stone, IAEA, INDC(NDS)-0833, 2021). A site's number counts its element's sites in the structure's order.", "The gradients are those of the magnetic state, whose order, uneven filling of the orbitals or slight distortion can give a site a gradient or an asymmetry that the structure's symmetry forbids. Where it makes a site's atoms differ, the largest is given. An NQR line leaves out the hyperfine field of that order, which would split it.", "The remaining notes are on the crystal's structure and ground state.", "r²SCAN+rVV10 can choose the wrong magnetic order, or give one to a crystal that really has none."], "caution": "Some of these results are doubtful; see the notes after them.", "values": {"sites": {"Nb": {"Vzz_1e21_V_per_m2": 2.38, "asymmetry": 0.87, "isotope": "93Nb", "quadrupole_coupling_size_MHz": 18.4, "highest_NQR_line_MHz": 2.87}, "Cl1": {"Vzz_1e21_V_per_m2": 2.48, "asymmetry": 0.0, "Vzz_axis": "along c", "isotope": "35Cl", "quadrupole_coupling_size_MHz": 4.91, "highest_NQR_line_MHz": 2.45}, "Cl2": {"Vzz_1e21_V_per_m2": -4.47, "asymmetry": 0.0, "Vzz_axis": "along c", "isotope": "35Cl", "quadrupole_coupling_size_MHz": 8.83, "highest_NQR_line_MHz": 4.41}, "Cl3": {"Vzz_1e21_V_per_m2": 8.24, "asymmetry": 0.93, "Vzz_axis": "at right angles to c", "isotope": "35Cl", "quadrupole_coupling_size_MHz": 16.3, "highest_NQR_line_MHz": 9.25}, "Cl4": {"Vzz_1e21_V_per_m2": -9.39, "asymmetry": 0.2, "Vzz_axis": "at 90° to its shortest bond (to Nb)", "isotope": "35Cl", "quadrupole_coupling_size_MHz": 18.5, "highest_NQR_line_MHz": 9.33}}}, "structure": {"cell": {"a": 6.74, "c": 12.266}, "sites": [["Nb", "6i", 0.4714, 0.5286, 0.2465], ["Cl", "2d", "1/3", "2/3", 0.0971], ["Cl", "2d", "1/3", "2/3", 0.6437], ["Cl", "6i", 0.1643, 0.8357, 0.8636], ["Cl", "6i", 0.168, 0.832, 0.3804]], "relaxed_in": "r²SCAN+rVV10", "starting_structure": "a calculated one from the Materials Project"}, "ground_state": {"method": "r²SCAN+rVV10", "program": "dft", "energy_above_hull_meV_per_atom": 0, "magnetic_order": "antiferromagnetic", "kind_of_order_is_decided_in_this_method": false}, "notes_on_the_results": {"notes": ["By Löwdin's projections, Cl2's p orbital along the axis of Vzz holds 1.85 electrons, and the two across it 1.76 each on average; Cl3's p orbital along the axis of Vzz holds 1.71 electrons, and the two across it 1.84 each on average; Cl4's p orbital along the axis of Vzz holds 1.86 electrons, and the two across it 1.71 each on average. These counts move charge from anions to cations, so they compare only between sites with like neighbours, and to about 0.03 electron. In our tests an imbalance of under 0.2 electron followed the gradient poorly.", "Where the asymmetry is near 1, Vzz's sign and axis say little.", "The remaining notes are on the crystal's structure and ground state.", "The magnetic order is undecided, since the lowest states are too close to rank with confidence.", "The gap depends on the order: in r²SCAN+rVV10 and on the same k-points, another state, with a net moment of 1.0 μB per formula unit, has a gap that is 0.12 eV narrower.", "In r²SCAN+rVV10, a gap as narrow as this crystal's is often half the real one, or less."]}, "run_times": {"this_property": ["r²SCAN+rVV10 single point with electric field gradients (22 atoms, 108 k-points, spin-polarised): 47 s on 16 vCPUs (AMD EPYC).", "r²SCAN+rVV10 single point (22 atoms, 108 k-points, spin-polarised): 60 s on 16 vCPUs (AMD EPYC).", "Together these used 29 vCPU-minutes."]}}